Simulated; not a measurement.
{"material": "Zr₃Cu₄Si₂ on ZnO(0001)", "family": "contacts to zinc oxide and gallium oxide", "design": {"semiconductor": "ZnO", "face": "(0001)", "contact": "Zr3Cu4Si2"}, "name": "Zr₃Cu₄Si₂ on ZnO(0001)", "semiconductor": "ZnO", "semiconductor_face": "(0001)", "contact": "Zr3Cu4Si2", "contact_structure": "relaxed from COD 1539121", "contact_space_group": "P-62m", "spin": "none, so any magnetic order is left out", "terminating_element": null, "segregated_element": null, "method": "Periodic cells of alternating semiconductor and contact, each with two interfaces and its own orientation of the contact, which takes the strain. The learned potential PET-MAD chose each cell's endings and arrangement. Our DFT code then relaxed all but the semiconductor's middle in r²SCAN (PAW, 480 eV). A barrier joins r²SCAN's Fermi level to the bulk's HSE06 band edges through the electrostatic potential in that middle, with spin–orbit coupling in the valence edge. It is the named face's, and the interface energy is the mean of that face's and the opposite one's. The interface energy is against the bulk semiconductor and the strained contact, whose strain energy is the learned potential's, at the chemical potentials given, which are in the middle of any range that is left free, and against the pure element for any added atoms. That with no reservoir has each cell at the potentials that favour it least, of those that the two crystals allow. A relaxation has settled once its forces are under 0.12 eV/Å and the next step promises under 0.03 eV, or once they are under 0.35 eV/Å and two steps have gained under 0.03 eV.", "check_against_measurements": {"summary": "This method failed its comparison with measurements on such contacts. Against published electron barriers of 28 contacts on ZnO and β-Ga₂O₃, it was 0.57 eV off (root mean square), and 0.28 eV too low on average. The difference between two contacts was 0.75 eV off, which is worse than the 0.25 eV of predicting none, as it makes barriers vary with the metal far more than measured ones do. Compounds and interface energies are unchecked. That comparison came before the search was made to favour stoichiometric faces, and a rerun of most of its cases was still worse than predicting none. The calculated gaps of ZnO and β-Ga₂O₃ are only 2.50 and 4.19 eV, against a measured 3.35 (as quoted in Allen's thesis, University of Canterbury, 2008) and 4.88 (as quoted by Mock et al., Physical Review B 96, 245205, 2017), so hole barriers are probably too low. So these values are this method's, and aren't known to be a real contact's.", "properties": {}}, "notes": ["on this polar face the barrier is rough, as the potential's slope in the semiconductor's middle is followed in a straight line to the face", "every interface is clean and at 0 K; the search lets the outer 3 to 4 Å of each crystal mix, which for a reactive metal can take up most or all of the contact, as that may be only 11 Å thick", "the search is short and can miss the lowest arrangement, and the barriers have no image lowering or band bending", "the k-mesh is shifted to leave out the zone's centre, so states at a band's very edge aren't sampled; a negative barrier means that the Fermi level lies in the band, and its size is rough", "VASP supplied the band edges' small steps from the k-mesh to the true extrema, and the spin–orbit shift", "in choosing the cells, any more or less O than a stoichiometric face has was priced at whichever end of the semiconductor's range of chemical potentials favours it least", "the search could add or remove outer atoms, so the element that meets the contact needn't be the one that usually ends this face"], "caution": "Some of these results are doubtful; see the notes after them.", "electron_barrier_eV": -0.83, "hole_barrier_eV": 3.33, "hse06_band_gap_eV": 2.5, "interface_energy_J_per_m2": -2.97, "interface_energy_with_no_reservoir_J_per_m2": 0.18, "values_are": "means over the cells", "cells_without_a_result": 0, "barrier_standard_error_eV": 0.27, "barrier_standard_error_is": "from the 0.27 eV by which such a contact's cells usually scatter", "chemical_potentials_against_the_elements_eV": {"Zn": -1.64, "O": -1.64, "Zr": -0.57, "Cu": -0.42, "Si": -0.85}, "cells": [{"contact_face": "(0001)", "contact_strains_percent": [2.3, 2.3], "area_angstrom2": 36.3, "formula": "Cu11O41Si6Zn36Zr14", "electron_barrier_eV": -0.83, "hole_barrier_eV": 3.33, "interface_energy_J_per_m2": -2.97, "rough_electron_barrier_at_the_opposite_face_eV": 0.37, "depth_of_the_deepest_atom_whose_bonding_differs_from_the_bulks_angstrom": 5.5, "k_mesh": [6, 6, 1], "largest_force_eV_per_angstrom": 0.056, "relaxation_settled": true, "thickest_mixed_layer_angstrom": 1.8, "contact_atoms": 31, "contact_atoms_over_3.6_angstrom_from_the_semiconductors": 13, "structure_from_the_learned_potential": {"lattice_angstrom": [[6.478, 0.0, 0.0], [-3.239, 5.61, 0.0], [2.498, -1.583, 39.02]], "species": ["Cu", "Cu", "Cu", "Si", "Si", "Zr", "Zr", "Zr", "O", "O", "O", "O", "Zn", "Zr", "O", "Zn", "Zn", "Zn", "O", "O", "O", "O", "Zn", "Zn", "Zn", "Zn", "O", "O", "O", "O", "Zn", "Zn", "Zn", "Zn", "O", "O", "O", "O", "Zn", "Zn", "Zn", "Zn", "O", "O", "O", "O", "Zn", "Zn", "Zn", "Zn", "O", "O", "O", "O", "Zn", "Zn", "Zn", "Zn", "O", "O", "O", "O", "Zn", "Zn", "Zn", "Zn", "Zn", "Zn", "O", "O", "Zn", "Zn", "O", "O", "O", "O", "Zn", "Zn", "Zn", "Zn", "O", "O", "O", "O", "O", "O", "Zr", "Zr", "Zr", "Zr", "Cu", "Si", "Si", "Cu", "Cu", "Zr", "Zr", "Zr", "Cu", "Si", "Si", "Cu", "Cu", "Cu", "Zr", "Zr", "Zr", "Cu"], "cartesian_positions_angstrom": [[2.631, 0.622, -15.132], [3.424, 4.809, -15.11], [-0.616, 3.405, -15.118], [5.036, 1.101, -15.081], [1.818, 2.944, -14.972], [0.503, 1.325, -13.012], [1.095, 4.903, -12.988], [3.806, 2.6, -12.884], [3.488, 4.789, -12.699], [-0.572, 3.513, -12.6], [2.562, 0.592, -12.605], [5.073, 1.073, -12.182], [1.506, 2.943, -10.998], [-1.469, 4.722, -10.916], [3.942, 3.05, -10.76], [0.024, 1.263, -9.976], [1.372, 5.055, -9.935], [3.233, 1.446, -9.832], [-1.574, 4.683, -8.502], [-0.04, 1.846, -8.103], [1.63, 4.669, -8.015], [3.211, 1.889, -7.941], [-1.626, 2.885, -7.57], [-3.158, 5.538, -7.515], [1.556, 2.799, -7.455], [-0.058, 5.564, -7.463], [0.026, -0.012, -5.561], [4.865, 2.83, -5.586], [-0.011, 5.602, -5.52], [1.604, 2.804, -5.492], [1.629, 4.68, -4.902], [3.249, 1.882, -4.918], [-1.617, 4.664, -4.874], [-0.021, 1.862, -4.906], [1.619, 4.675, -2.929], [3.239, 1.87, -2.929], [-1.619, 4.675, -2.929], [0.0, 1.87, -2.929], [0.0, 0.0, -2.296], [4.858, 2.805, -2.296], [0.0, 5.61, -2.296], [1.619, 2.805, -2.296], [0.0, 0.0, -0.316], [4.858, 2.805, -0.316], [0.0, 5.61, -0.316], [1.619, 2.805, -0.316], [1.619, 4.675, 0.316], [3.239, 1.87, 0.316], [-1.619, 4.675, 0.316], [0.0, 1.87, 0.316], [1.619, 4.675, 2.296], [3.239, 1.87, 2.296], [-1.619, 4.675, 2.296], [0.0, 1.87, 2.296], [0.0, 0.0, 2.929], [4.858, 2.805, 2.929], [0.0, 5.61, 2.929], [1.619, 2.805, 2.929], [0.028, 0.003, 4.902], [4.825, 2.815, 4.965], [0.004, 5.605, 4.917], [1.619, 2.81, 4.929], [1.623, 4.699, 5.7], [3.225, 1.835, 5.59], [-1.592, 4.688, 5.593], [-0.02, 1.878, 5.306], [6.075, 0.028, 7.749], [1.377, 3.044, 7.817], [3.024, 1.939, 7.596], [-1.816, 4.772, 7.593], [2.948, 0.126, 8.376], [4.555, 2.946, 8.299], [1.42, 4.737, 8.8], [-0.173, 1.922, 8.359], [2.729, 0.246, 10.391], [4.438, 2.995, 10.335], [-0.308, 1.984, 10.44], [1.215, 4.87, 10.725], [-1.962, 4.793, 11.07], [2.924, 2.029, 11.068], [1.184, 2.956, 11.283], [-0.396, 0.233, 11.329], [0.864, 5.068, 12.979], [-1.966, 4.848, 13.101], [2.822, 1.973, 13.142], [-0.805, 2.279, 13.177], [1.044, 3.071, 13.46], [5.93, 0.277, 13.527], [4.124, 3.143, 14.384], [2.728, 0.206, 14.38], [1.835, 4.465, 16.015], [4.541, 1.196, 16.177], [-2.401, 5.248, 16.222], [-0.442, 3.326, 16.285], [1.829, 1.934, 16.28], [3.745, 3.204, 18.089], [-0.273, 5.55, 18.101], [-0.24, 0.977, 18.3], [1.102, 3.286, 18.226], [-2.148, 5.072, 20.113], [4.269, 1.371, 20.114], [1.896, 4.653, 20.136], [1.889, 1.816, 20.132], [-0.566, 3.243, 20.129], [3.7, 3.22, 22.079], [-0.233, 5.515, 22.073], [-0.258, 0.968, 22.03], [1.07, 3.235, 22.032]]}, "structure_relaxed_in_r2scan": {"lattice_angstrom": [[6.478, 0.0, 0.0], [-3.239, 5.61, 0.0], [2.509, -1.583, 39.071]], "species": ["Cu", "Cu", "Cu", "Si", "Si", "Zr", "Zr", "Zr", "O", "O", "O", "O", "Zn", "Zr", "O", "Zn", "Zn", "Zn", "O", "O", "O", "O", "Zn", "Zn", "Zn", "Zn", "O", "O", "O", "O", "Zn", "Zn", "Zn", "Zn", "O", "O", "O", "O", "Zn", "Zn", "Zn", "Zn", "O", "O", "O", "O", "Zn", "Zn", "Zn", "Zn", "O", "O", "O", "O", "Zn", "Zn", "Zn", "Zn", "O", "O", "O", "O", "Zn", "Zn", "Zn", "Zn", "Zn", "Zn", "O", "O", "Zn", "Zn", "O", "O", "O", "O", "Zn", "Zn", "Zn", "Zn", "O", "O", "O", "O", "O", "O", "Zr", "Zr", "Zr", "Zr", "Cu", "Si", "Si", "Cu", "Cu", "Zr", "Zr", "Zr", "Cu", "Si", "Si", "Cu", "Cu", "Cu", "Zr", "Zr", "Zr", "Cu"], "cartesian_positions_angstrom": [[2.653, 0.68, -15.138], [3.398, 4.85, -15.066], [-0.612, 3.397, -15.129], [5.039, 1.126, -15.082], [1.809, 2.975, -14.982], [0.516, 1.398, -13.02], [1.135, 4.878, -12.972], [3.809, 2.588, -12.899], [3.502, 4.792, -12.766], [-0.544, 3.547, -12.612], [2.545, 0.645, -12.608], [5.088, 1.086, -12.195], [1.628, 2.988, -11.007], [-1.487, 4.758, -10.95], [3.927, 3.041, -10.772], [0.157, 1.258, -9.951], [1.438, 5.084, -9.916], [3.251, 1.424, -9.818], [-1.6, 4.661, -8.458], [-0.03, 1.837, -8.099], [1.591, 4.666, -7.978], [3.211, 1.896, -7.914], [-1.619, 2.873, -7.573], [-3.183, 5.517, -7.532], [1.558, 2.798, -7.45], [-0.091, 5.569, -7.479], [0.017, -0.018, -5.558], [4.867, 2.821, -5.568], [-0.023, 5.6, -5.512], [1.598, 2.8, -5.472], [1.616, 4.68, -4.918], [3.246, 1.879, -4.932], [-1.625, 4.66, -4.883], [-0.023, 1.854, -4.914], [1.619, 4.675, -2.929], [3.239, 1.87, -2.929], [-1.619, 4.675, -2.929], [0.0, 1.87, -2.929], [0.0, 0.0, -2.296], [4.858, 2.805, -2.296], [0.0, 5.61, -2.296], [1.619, 2.805, -2.296], [0.0, 0.0, -0.316], [4.858, 2.805, -0.316], [0.0, 5.61, -0.316], [1.619, 2.805, -0.316], [1.619, 4.675, 0.316], [3.239, 1.87, 0.316], [-1.619, 4.675, 0.316], [0.0, 1.87, 0.316], [1.619, 4.675, 2.296], [3.239, 1.87, 2.296], [-1.619, 4.675, 2.296], [0.0, 1.87, 2.296], [0.0, 0.0, 2.929], [4.858, 2.805, 2.929], [0.0, 5.61, 2.929], [1.619, 2.805, 2.929], [0.004, -0.013, 4.911], [4.826, 2.81, 4.965], [0.002, 5.594, 4.924], [1.623, 2.778, 4.901], [1.604, 4.657, 5.694], [3.222, 1.83, 5.608], [-1.606, 4.689, 5.609], [-0.021, 1.868, 5.284], [6.119, 0.034, 7.811], [1.389, 3.094, 7.8], [3.037, 1.95, 7.602], [-1.8, 4.779, 7.607], [2.967, 0.145, 8.398], [4.572, 2.947, 8.312], [1.436, 4.781, 8.827], [-0.143, 1.935, 8.382], [2.707, 0.279, 10.397], [4.441, 2.998, 10.347], [-0.289, 1.996, 10.443], [1.193, 4.9, 10.76], [-1.961, 4.799, 11.073], [2.92, 2.052, 11.103], [1.174, 2.978, 11.316], [-0.39, 0.25, 11.35], [0.89, 5.08, 13.0], [-1.954, 4.843, 13.104], [2.825, 1.999, 13.183], [-0.786, 2.261, 13.242], [1.042, 3.089, 13.486], [5.952, 0.276, 13.517], [4.128, 3.183, 14.411], [2.735, 0.213, 14.418], [1.872, 4.524, 16.096], [4.463, 1.252, 16.229], [-2.3, 5.213, 16.278], [-0.434, 3.339, 16.318], [1.832, 1.938, 16.348], [3.728, 3.235, 18.175], [-0.254, 5.554, 18.202], [-0.238, 1.004, 18.289], [1.089, 3.288, 18.277], [-2.156, 5.117, 20.167], [4.298, 1.398, 20.17], [1.897, 4.674, 20.182], [1.897, 1.855, 20.195], [-0.555, 3.273, 20.207], [3.708, 3.242, 22.13], [-0.222, 5.532, 22.123], [-0.248, 0.987, 22.094], [1.078, 3.261, 22.134]]}}], "notes_on_the_results": {"notes": ["in cell 1 one or more of the contact's atoms have at least four O neighbours, as in their oxide, which the mixed layer's thickness can miss; the barrier is that of this reacted interface", "in cell 1 the two interfaces together hold much more O than the semiconductor's formula gives, as the search could add and remove atoms; a real contact with less O to draw on could have another barrier", "at electron barriers under 0.37 eV the Fermi level is inside r²SCAN's own conduction band, whose electrons may hold the barrier up", "in its cell the two crystals have mixed, so the interface isn't abrupt: the barrier there is that of the mixed layer found, and not of the contact's own crystal and face, and the interface energy includes the heat of that reaction, as far as this thin cell and short search let it go", "the search could add or remove atoms at the chemical potentials given, as if from a reservoir, and the interface energy includes what that gained; had the two crystals been their only source, with pure elements left over, the same cells would give 0.18 J/m², or less if those elements reacted in turn"]}, "run_times": ["structure search with the learned potential PET-MAD (108 atoms): 396 s on 16 vCPUs (Intel Xeon).", "r²SCAN relaxation in our DFT code (108 atoms): 90 s on 16 vCPUs (AMD EPYC).", "r²SCAN single point in our DFT code (108 atoms): 550 s on 16 vCPUs (AMD EPYC)."]}